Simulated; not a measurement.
{"formula": "Cs2CuSbBr6", "space_group": "Fm-3m", "property": "relaxed structure and formation energy", "method": {"name": "r²SCAN+rVV10", "program": "dft"}, "notes": ["A learned potential took the relaxation's first steps, and DFT finished it. No distortion of lower symmetry was looked for, except any that an order of spins or orbitals brings, so the crystal may be unstable against one.", "The values with spin–orbit coupling rest on a further run, with no atom moved. All the others leave it out.", "The hull is built from a list of measured and predicted phases of these elements, in the same method. Most of those were relaxed by a learned potential and then loosely by DFT, which in a few left the potential's cell as it was.", "In our tests the cohesive energies of 22 transition metals missed by 0.4 eV per atom on average, and a compound carries its elements' errors in proportion.", "The formation energy is relative to bcc Cs, fcc Cu, rhombohedral Sb and solid Br₂.", "Our list of phases has no other structure of this formula, so none was compared.", "The relaxed crystal is itself among the listed phases, one from the Materials Project.", "r²SCAN binds monovalent Cu in halides too weakly against divalent Cu and the metal, by 0.3 to 0.5 eV for each Cu atom in our tests against measurement. So it makes the real CuCl, CuBr and CuI unstable, and halides with less Cu too stable.", "r²SCAN+rVV10 puts Cu's and Ag's filled d levels too high, so such a compound's gap is typically 1 to 2 eV too narrow, and can close."], "caution": "Some of these results are doubtful; see the notes after them.", "values": {"formation_energy_eV_per_atom": -1.209, "energy_above_hull_meV_per_atom": 18, "cohesive_energy_eV_per_atom": 2.95, "band_gap_eV": 0.47, "gap_is_direct": false, "least_direct_gap_eV": 1.62, "density_g_per_cm3": 4.83, "volume_Å3_per_atom": 31.96, "magnetic_order": "none", "formation_energy_with_spin_orbit_eV_per_atom": -1.204, "band_gap_with_spin_orbit_eV": 0.45, "least_direct_gap_with_spin_orbit_eV": 1.58, "dimensions_of_bonding": 3, "is_polar": false, "nearest_neighbours_Å": {"Cu–Br": 2.62, "Sb–Br": 2.81, "Cs–Br": 3.84}, "neighbours": {"Cs": "12 Br at 3.84 Å [CsBr₁₂ cuboctahedron]", "Cu": "6 Br at 2.62 Å [CuBr₆ octahedron]", "Sb": "6 Br at 2.81 Å [SbBr₆ octahedron]", "Br": "1 Cu at 2.62 Å, 1 Sb at 2.81 Å (Cu–Br–Sb 180°) and 4 Cs at 3.84 Å"}, "lowest_mixture_of_other_formulas": [{"formula": "Cs4CuSb2Br12", "space_group": "C2/m", "share_of_atoms": 0.95, "formation_energy_eV_per_atom": -1.291, "structure_is_by_analogy": true}, {"formula": "Cu", "share_of_atoms": 0.05}], "energy_above_that_mixture_meV_per_atom": 18}, "structure": {"cell": {"a": 10.853}, "sites": [["Cs", "8c", 0.25, 0.25, 0.25], ["Cu", "4a", 0, 0, 0], ["Sb", "4b", 0.5, 0.5, 0.5], ["Br", "24e", 0.2413, 0, 0]], "relaxed_in": "r²SCAN+rVV10", "before_relaxation": {"source": "a calculated one from the Alexandria database", "space_group": "Fm-3m", "cell": {"a": 11.071}, "sites": [["Cs", "8c", 0.25, 0.25, 0.25], ["Cu", "4a", 0, 0, 0], ["Sb", "4b", 0.5, 0.5, 0.5], ["Br", "24e", 0.2426, 0, 0]]}}, "notes_on_the_results": {"notes": ["With a gap as narrow as this crystal's, r²SCAN+rVV10 can put the wrong valley lowest, as it does in Ge.", "Through its 6 Br, Cu shares corners with 6 Sb. Through its 6 Br, Sb shares corners with 6 Cu. That count leaves out Cs.", "No moments survive from a start with parallel spins.", "The band gap is indirect, from X to L. The least direct gap lies at a point near k = (0.69, 0.46, 0.34). Here k is in the reciprocal axes of the conventional cell."], "on_the_method": {"known_error": "On compounds with a large volume per atom in our tests, it missed measured formation enthalpies by 0.06 eV per atom and volumes by 1.7% on average. Its competing phases and elements may have used any of our builds. Put on one zero, their energies agreed within 0.13 meV per atom in nine of ten, but about one magnetic run in fifty ended in another state."}}, "run_times": {"relaxation_and_ground_state": ["The learned potential PET-MAD, first guess at the structure, which DFT may not use (10 atoms): 9 s on 4 vCPUs (AMD EPYC).", "r²SCAN+rVV10 single point, 3 runs (10 atoms): from 8 s (5×5×5 k-mesh) to 12 s (3×3×3 k-mesh, spin-polarised) on 4 vCPUs (Intel Xeon), summing to 28 s.", "r²SCAN+rVV10 relaxation (10 atoms, 3×3×3 k-mesh, 4 steps): 10 s on 4 vCPUs (Intel Xeon).", "r²SCAN+rVV10 single point with band energies, 3 runs (10 atoms, 4×4×4 k-mesh): from 16 s (bands at 34 k-points) to 18 s (bands at 31 k-points) on 4 vCPUs (Intel Xeon), summing to 51 s.", "r²SCAN+rVV10+SOC single point with band energies (10 atoms, 4×4×4 k-mesh, bands at 8 k-points): 10 s on 16 vCPUs (Intel Xeon).", "Together these used 9.2 vCPU-minutes."]}}